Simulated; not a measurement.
{"formula": "C7H7ClN2", "space_group": "P-1", "property": "spin–orbit splittings at the band edges", "method": {"name": "r²SCAN with spin–orbit coupling", "program": "dft", "known_error": "In our tests on 11 semiconductors with no atom heavier than tellurium, r²SCAN's split-off energies were typically 5% under the measured ones (in Carrier and Wei, arXiv:cond-mat/0403409), while its gaps are usually too narrow, and its spin splittings have had only one test against measurement (Sakano et al., arXiv:1205.3005)."}, "notes": ["The bands, and so the gap, were made self-consistent with spin–orbit coupling, with no atom moved.", "The crystal has an inversion, which with time reversal keeps every level twofold, so no band's spins are split.", "Coordinates of k are in the reciprocal axes of the conventional cell.", "The remaining notes are on the crystal's structure and ground state.", "In a crystal of molecules, the gap in r²SCAN+rVV10 was typically 35 to 45% narrower than by G₀W₀ in our tests."], "values": {"r²SCAN_gap_without_the_coupling_eV": 3.7, "r²SCAN_gap_with_the_coupling_eV": 3.7, "valence_top_at": "near k = (0.5, −0.17, 0.25)", "conduction_bottom_at": "zone-boundary point k = (0, 0.5, 0)", "valence_spin_splitting_meV": 0, "valence_spin_splitting_coefficient_α_eV_Å": 0, "conduction_spin_splitting_meV": 0, "conduction_spin_splitting_coefficient_α_eV_Å": 0}, "structure": {"cell": {"a": 4.579, "b": 5.917, "c": 13.069, "alpha": 94.09, "beta": 97.86, "gamma": 98.8}, "sites": [["C", "2i", 0.0497, 0.2619, 0.2008], ["C", "2i", 0.0618, 0.1238, 0.3688], ["C", "2i", 0.1116, 0.7171, 0.6028], ["C", "2i", 0.1193, 0.5737, 0.7732], ["C", "2i", 0.1419, 0.1109, 0.2701], ["C", "2i", 0.2006, 0.5656, 0.6739], ["C", "2i", 0.3746, 0.4015, 0.642], ["H", "2i", -0.0464, 0.2312, 0.0396], ["H", "2i", 0.2606, 0.1216, 0.0867], ["H", "2i", 0.1391, 0.0086, 0.4231], ["H", "2i", 0.1821, 0.7086, 0.527], ["H", "2i", 0.1849, 0.4531, 0.8273], ["H", "2i", 0.2767, -0.0145, 0.2477], ["H", "2i", 0.2675, 0.4094, 0.087], ["N", "2i", 0.1403, 0.2531, 0.0982], ["N", "2i", 0.4857, 0.7293, 0.3879], ["Cl", "2i", 0.4055, 0.7662, 0.075]], "relaxed_in": "r²SCAN+rVV10", "starting_structure": "a measured one from the Crystallography Open Database"}, "ground_state": {"method": "r²SCAN+rVV10", "program": "dft", "energy_above_hull_meV_per_atom": 226, "magnetic_order": "none"}, "notes_on_the_results": {"notes": ["Without the coupling, neither edge is a threefold level that lies clear of the other bands, so no split-off energy is given.", "The remaining notes are on the crystal's structure and ground state.", "Its volume ends 6% smaller than in the measured structure from which it began. The calculation leaves out thermal and zero-point expansion."]}, "run_times": {"this_property": ["r²SCAN single point, 2 runs (34 atoms): 7 s (30 k-points) and 18 s (128 k-points) on 16 vCPUs (Intel Xeon).", "r²SCAN single point with band energies, 3 runs (34 atoms, 30 k-points): from 4 s (bands at 30 k-points) to 22 s (bands at 128 k-points) on 16 vCPUs, summing to 41 s.", "r²SCAN+SOC single point with band energies (34 atoms, 30 k-points, with a search for the band edges over many further k-points): 21 s on 16 vCPUs (Intel Xeon).", "Together these used 23 vCPU-minutes."]}}